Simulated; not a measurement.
{"formula": "Na2S2", "space_group": "P6_3/mmc", "property": "spin–orbit splittings at the band edges", "method": {"name": "r²SCAN with spin–orbit coupling", "program": "dft", "known_error": "In our tests on 11 semiconductors with no atom heavier than tellurium, r²SCAN's split-off energies were typically 5% under the measured ones (in Carrier and Wei, arXiv:cond-mat/0403409), while its gaps are usually too narrow, and its spin splittings have had only one test against measurement (Sakano et al., arXiv:1205.3005)."}, "notes": ["The bands, and so the gap, were made self-consistent with spin–orbit coupling, with no atom moved.", "The crystal has an inversion, which with time reversal keeps every level twofold, so no band's spins are split.", "The remaining notes are on the crystal's structure and ground state.", "The gap in r²SCAN is typically 20 to 30% too narrow, by our tests."], "structure": {"cell": {"a": 4.457, "c": 10.214}, "sites": [["Na", "2a", 0, 0, 0], ["Na", "2c", "1/3", "2/3", 0.25], ["S", "4f", "1/3", "2/3", 0.6443]], "relaxed_in": "r²SCAN", "starting_structure": "a calculated one from the Materials Project"}, "values": {"r²SCAN_gap_without_the_coupling_eV": 1.6, "r²SCAN_gap_with_the_coupling_eV": 1.57, "valence_top_at": "Γ", "conduction_bottom_at": "Γ", "valence_spin_splitting_meV": 0, "valence_spin_splitting_coefficient_α_eV_Å": 0, "conduction_spin_splitting_meV": 0, "conduction_spin_splitting_coefficient_α_eV_Å": 0}, "ground_state": {"method": "r²SCAN", "program": "dft", "energy_above_hull_meV_per_atom": 0, "magnetic_order": "none"}, "notes_on_the_results": {"notes": ["Without the coupling, neither edge is a threefold level that lies clear of the other bands, so no split-off energy is given."]}, "run_times": {"this_property": ["r²SCAN+SOC single point with band energies (8 atoms, 75 k-points, with a search for the band edges over many further k-points): 5 s on 16 vCPUs (AMD EPYC)."]}}